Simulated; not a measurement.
{"formula": "ScCu", "space_group": "Pm-3m", "property": "relaxed structure and ground state", "method": {"name": "revPBE", "program": "dft", "in_general": "The crystal is relaxed with density functional theory in a plane-wave PAW code, using revPBE, a GGA functional, with spin. DFT starts from a learned potential's guess (PET-MAD or PET-OMat) where that lies near the starting structure, and from the starting structure too where the guess goes far. A few collinear magnetic orders are tried wherever a moment survives, and the relaxation keeps the starting symmetry unless such an order lowers it. All this is at 0 K, for perfectly ordered crystals, without zero-point energy, spin–orbit coupling, a Hubbard U or long-range dispersion forces."}, "structure": {"cell": {"a": 3.286}, "sites": [["Sc", "1a", 0, 0, 0], ["Cu", "1b", 0.5, 0.5, 0.5]], "relaxed_in": "revPBE", "starting_structure": "a measured one from the Crystallography Open Database", "before_relaxation": {"space_group": "Pm-3m", "cell": {"a": 3.256}, "sites": [["Sc", "1a", 0, 0, 0], ["Cu", "1b", 0.5, 0.5, 0.5]]}}, "values": {"volume_Å3_per_atom": 17.74, "density_g_per_cm3": 5.08, "formation_energy_eV_per_atom": -0.28, "band_gap_eV": 0.0, "magnetic_order": "none"}, "measured": ["Measured at an unlisted temperature: a = 3.256 Å (Transactions of the Metallurgical Society of AIME 224, 1082, 1962; COD 1523972). The relaxed volume is 2.8% larger."], "notes_on_the_results": {"notes": ["Relaxed ScCu: space group Pm-3m, 2 atoms in the primitive cell, 17.74 Å³ per atom, 5.08 g/cm³", "Neighbours: Sc has 8 Cu at 2.85 Å and 6 Sc at 3.29 Å. Cu has 8 Sc at 2.85 Å and 6 Cu at 3.29 Å.", "Formation energy: −0.280 eV per atom, from hcp Sc (space group P6_3/mmc, ferromagnetic in revPBE, unlike the real metal) and fcc Cu (space group Fm-3m).", "Magnetism: no moments. No lower state came from starting with parallel or opposed spins.", "Band gap (revPBE): none, so it is a metal. The density of states at the Fermi level, averaged over about 0.1 eV, is 0.68 per eV per atom."]}, "run_times": {"this_calculation": ["revPBE single point, 9 runs: from 4 s (2 atoms, 256 k-points, spin-polarised) to 9 s (4 atoms, 1,024 k-points, spin-polarised, light settings) on 4 vCPUs (Intel Xeon), summing to 53 s.", "revPBE relaxation, 2 runs (2 atoms): 7 s (2,916 k-points, 5 steps) and 7 s (5,488 k-points, 4 steps) on 4 vCPUs (Intel Xeon).", "revPBE single point with band energies (2 atoms, 1,372 k-points, bands at 204 k-points): 7 s on 4 vCPUs (Intel Xeon).", "Together these used 4.9 vCPU-minutes."]}}